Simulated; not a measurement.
{"formula": "MgZn3O4", "space_group": "Cm", "property": "electric field gradients and quadrupole couplings", "method": {"name": "r²SCAN", "program": "dft", "known_error": "In our tests on 74 crystals, 83 quadrupole couplings of various elements lay typically 10% from the measured ones, and within 25% four times in five, though small ones can be far off."}, "notes": ["The gradients are for atoms at rest. Vzz is the tensor's principal value of largest size. A coupling is the size of eQVzz/h, for the isotope's tabulated quadrupole moment Q (Stone, IAEA, INDC(NDS)-0833, 2021). A site's number counts its element's sites in the structure's order.", "The remaining notes are on the crystal's structure and ground state.", "The gap of an oxide of Zn, Cd, In or tetravalent Sn in r²SCAN is often half the real one."], "caution": "Some of these results are doubtful; see the notes after them.", "structure": {"cell": {"a": 11.784, "b": 3.25, "c": 5.609, "beta": 118.43}, "sites": [["Mg", "2a", 0, 0, 0], ["Zn", "2a", 0.2474, 0, 0.9094], ["Zn", "2a", 0.4985, 0, 0.495], ["Zn", "2a", 0.7481, 0, 0.4147], ["O", "2a", 0.0565, 0, 0.7219], ["O", "2a", 0.3064, 0, 0.3042], ["O", "2a", 0.5571, 0, 0.2204], ["O", "2a", 0.8096, 0, 0.8084]], "relaxed_in": "r²SCAN", "starting_structure": "a calculated one from the Materials Project"}, "values": {"sites": {"Mg": {"Vzz_1e21_V_per_m2": 0.43, "asymmetry": 0.56, "isotope": "25Mg", "quadrupole_coupling_size_MHz": 2.09, "highest_NQR_line_MHz": 0.595}, "Zn1": {"Vzz_1e21_V_per_m2": 0.46, "asymmetry": 0.68, "Vzz_axis": "at 43° to its shortest bond (to O)", "isotope": "67Zn", "quadrupole_coupling_size_MHz": 1.34, "highest_NQR_line_MHz": 0.375}, "Zn2": {"Vzz_1e21_V_per_m2": 1.1, "asymmetry": 0.47, "Vzz_axis": "towards a neighbouring O", "isotope": "67Zn", "quadrupole_coupling_size_MHz": 3.26, "highest_NQR_line_MHz": 0.939}, "Zn3": {"Vzz_1e21_V_per_m2": 0.51, "asymmetry": 0.85, "Vzz_axis": "at 88° to its shortest bond (to O)", "isotope": "67Zn", "quadrupole_coupling_size_MHz": 1.52, "highest_NQR_line_MHz": 0.412}, "O1": {"Vzz_1e21_V_per_m2": -3.35, "asymmetry": 0.16, "isotope": "17O", "quadrupole_coupling_size_MHz": 2.07, "highest_NQR_line_MHz": 0.619}, "O2": {"Vzz_1e21_V_per_m2": -0.25, "asymmetry": 0.05, "isotope": "17O", "quadrupole_coupling_size_MHz": 0.157, "highest_NQR_line_MHz": 0.047}, "O3": {"Vzz_1e21_V_per_m2": -3.54, "asymmetry": 0.85, "isotope": "17O", "quadrupole_coupling_size_MHz": 2.19, "highest_NQR_line_MHz": 0.594}, "O4": {"Vzz_1e21_V_per_m2": -3.5, "asymmetry": 0.08, "isotope": "17O", "quadrupole_coupling_size_MHz": 2.17, "highest_NQR_line_MHz": 0.649}}}, "ground_state": {"method": "r²SCAN", "program": "dft", "energy_above_hull_meV_per_atom": 25, "magnetic_order": "none"}, "notes_on_the_results": {"notes": ["Where the asymmetry is near 1, Vzz's sign and axis say little."]}, "run_times": {"this_property": ["r²SCAN single point with electric field gradients (8 atoms, 384 k-points): 18 s on 4 vCPUs (AMD EPYC)."]}}